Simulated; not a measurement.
{"formula": "Sc2CrC2", "space_group": "C2/m", "property": "electric field gradients and quadrupole couplings", "method": {"name": "r²SCAN", "program": "dft", "known_error": "In our tests on 74 crystals, none a known magnet or with a U, 83 quadrupole couplings lay typically 10% from the measured ones, but small ones can be far off, and in four salts with nearly degenerate d orbitals Fe's Mössbauer splittings were mostly 1.6 to 3 times too large."}, "notes": ["The gradients are for atoms at rest. Vzz is the tensor's principal value of largest size. A coupling is the size of eQVzz/h, for the isotope's tabulated quadrupole moment Q (Stone, IAEA, INDC(NDS)-0833, 2021). A site's number counts its element's sites in the structure's order.", "The gradients are those of the magnetic state, whose order, uneven filling of the orbitals or slight distortion can give a site a gradient or an asymmetry that the structure's symmetry forbids. Where it makes a site's atoms differ, the largest is given. An NQR line leaves out the hyperfine field of that order, which would split it.", "The remaining notes are on the crystal's structure and ground state.", "r²SCAN puts the magnetic metals Cr, Fe and Co too low in energy beside many of their compounds, so one that has been made can seem unstable, most of all where that element is among its competing phases.", "r²SCAN can give a metal moments that are too large, or that the real one lacks, and can choose the wrong order."], "caution": "Some of these results are doubtful; see the notes after them.", "structure": {"cell": {"a": 10.307, "b": 4.695, "c": 6.271, "beta": 116.78}, "sites": [["Sc", "4i", 0.0249, 0, 0.2622], ["Sc", "4i", 0.3244, 0, 0.8914], ["Cr", "4i", 0.3619, 0, 0.377], ["C", "4i", 0.1824, 0, 0.1103], ["C", "4i", 0.4916, 0, 0.7235]], "relaxed_in": "r²SCAN", "starting_structure": "a calculated one from the Alexandria database"}, "values": {"sites": {"Sc1": {"Vzz_1e21_V_per_m2": -1.8, "asymmetry": 0.78, "Vzz_axis": "along b (towards a neighbouring C)", "isotope": "45Sc", "quadrupole_coupling_size_MHz": 9.59, "highest_NQR_line_MHz": 1.92}, "Sc2": {"Vzz_1e21_V_per_m2": 1.95, "asymmetry": 0.77, "Vzz_axis": "towards a neighbouring C", "isotope": "45Sc", "quadrupole_coupling_size_MHz": 10.4, "highest_NQR_line_MHz": 2.08}, "Cr": {"Vzz_1e21_V_per_m2": -11.8, "asymmetry": 0.96, "isotope": "53Cr", "quadrupole_coupling_size_MHz": 42.9, "highest_NQR_line_MHz": 24.5}, "C1": {"Vzz_1e21_V_per_m2": -1.78, "asymmetry": 0.46}, "C2": {"Vzz_1e21_V_per_m2": 1.79, "asymmetry": 0.36}}}, "ground_state": {"method": "r²SCAN", "program": "dft", "energy_above_hull_meV_per_atom": 67, "magnetic_order": "antiferromagnetic"}, "notes_on_the_results": {"notes": ["At Cr, C1 and C2, a coarser mesh of k-points may change the gradient by up to a quarter, or by 0.04 × 10²¹ V/m² where it is small.", "Where the asymmetry is near 1, Vzz's sign and axis say little."]}, "run_times": {"this_property": ["r²SCAN single point with electric field gradients, 2 runs (20 atoms, spin-polarised): 2.1 min (384 k-points) and 2.6 min (735 k-points) on 16 vCPUs (AMD EPYC)."]}}